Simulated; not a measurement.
{"formula": "Cs3PaF8", "space_group": "I4/mmm", "property": "refractive index and optical absorption", "method": {"name": "r²SCAN by independent particles, moved to HSE06's gap, without excitons, local fields, phonons or spin–orbit coupling", "program": "dft", "known_error": "In our tests on 54 crystals with direct gaps over 1.2 eV, it missed the refractive index measured below the gap by 3% on average, while Abbe numbers were about a quarter too high, and absorption near the edge was often only half the measured."}, "notes": ["If p, d or f levels of Pa form a band edge, spin–orbit coupling mixes them, which can brighten a weak or forbidden transition, though not one that parity forbids. r²SCAN misplaces the f levels of Pa, so the transitions from or to them are unreliable.", "The onsets share the error of HSE06's gap. In our three tests on gaps that end in an empty f level, HSE06 without spin–orbit coupling lay 0 to 1.1 eV above the measured optical gap.", "Coordinates of k are in the reciprocal axes of the conventional cell.", "The remaining notes are on the crystal's structure and ground state.", "Few compounds of Pa have been made, so a missing competing phase is likelier than usual.", "Where empty 5f levels set the gap, that in r²SCAN can be far narrower than a hybrid functional's, and we haven't tested it against measurement.", "With spin–orbit coupling a gap in r²SCAN is usually too narrow, so it needn't be nearer the real one than the gap without."], "caution": "Some of these results are doubtful; see the notes after them.", "values": {"refractive_index_at_long_wavelengths": 1.51, "electronic_permittivity": 2.27, "refractive_index_at_589_nm": 1.52, "birefringence_at_long_wavelengths": 0.001, "birefringence_at_589_nm": 0.001, "abbe_number": 65, "onset_of_direct_absorption_at_1_per_μm_eV": 6.79, "onset_above_band_gap_eV": 0.03, "onset_of_direct_absorption_at_10_per_μm_eV": 6.97, "direct_absorption_at_589_nm_per_μm": 0, "efficiency_of_an_ideal_solar_cell_0.5_μm_thick_by_direct_absorption_percent": 0.0}, "structure": {"cell": {"a": 6.481, "c": 12.723}, "sites": [["Cs", "2a", 0, 0, 0], ["Cs", "4d", 0, 0.5, 0.25], ["Pa", "2b", 0, 0, 0.5], ["F", "16m", 0.1975, 0.1975, 0.3993]], "relaxed_in": "r²SCAN", "starting_structure": "a calculated one from the Alexandria database"}, "ground_state": {"method": "r²SCAN", "program": "dft", "energy_above_hull_meV_per_atom": 0, "magnetic_order": "none"}, "notes_on_the_results": {"notes": ["Every transition is moved up by 1.67 eV, which makes the least direct gap 6.77 eV, as in HSE06. That is also its band gap, to within 0.02 eV.", "The transition across r²SCAN's least direct gap, at a point near k = (0.5, 0, 0), is weak: its Kane energy 2|p|²/m is 0.02 eV, as a mean over polarisations (0.01 across c and 0.03 along c). That is summed over the 3 transitions within about 0.03 eV of the lowest. No transition at that point up to 3.0 eV higher has a mean Kane energy of 1 eV.", "The polarisations' onsets lie close together: their spread, from where one reaches 1 per μm to where all do, is 0.05 eV.", "Up to 14 eV, the mean ε₂, smoothed by 0.1 eV, has 5 peaks, of which the lowest in energy and the most prominent are 2.4 at 7.4 eV, 1.8 at 8.8 eV, 1.8 at 10.3 eV and 2.5 at 12.4 eV.", "Spin–orbit coupling, which is left out, narrows the least direct gap by 0.20 eV, and may move the onsets by as much."]}, "run_times": {"this_property": ["HSE06 single point with band energies (12 atoms, 16 k-points, bands at 5 k-points): 83 s on 16 vCPUs (Intel Xeon).", "r²SCAN single point with independent-particle optics (12 atoms, 75 k-points, 111 bands, k·p interpolation between the k-points): 79 s on 4 vCPUs (Intel Xeon).", "r²SCAN single point with independent-particle optics (12 atoms, 75 k-points, 1 k-point for the optics, 42 empty bands): 21 s on 4 vCPUs (Intel Xeon).", "Together these used 29 vCPU-minutes."]}}